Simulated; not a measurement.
{"material": "amorphous SiO₂/largely crystalline HfO₂ with an oxide layer of 75% Sm and 25% P", "family": "dipole layers between amorphous silica and largely crystalline hafnia", "design": {"dopant": "Sm", "codopant": "P", "share": 25}, "added_cations_1e14_per_cm2": {"P": 1.81, "Sm": 5.44}, "method": "Learned potentials made this structure. NEP89 quenched the two films, and PET-MAD relaxed them, and then, with every mass set to 25 u, melted the middle of the stack at 5000 K, held it at 3200 K for 4.5 ps, cooled it to 1400 K in 9 ps and then to 100 K, and relaxed it. r²SCAN in our DFT code at 500 eV (PAW, Γ point, dipole correction) then relaxed it for up to 12 steps, towards 0.12 eV/Å. Atoms tagged 0 stayed where the potentials put them, and those tagged 2 moved as one body. The undoped stacks' and crystalline oxides' values were calculated beforehand in our DFT code, with the same PAW files. A threshold shift is the vacuum step of a blank, which is the same stack with a layer of HfO₂, less this stack's. The learned potential is poor for open 4f shells, so it melted Y in place of Sm, and only the DFT relaxation tells the two apart. There Sm is trivalent, with its 4f electrons held in the core, so their levels are left out of the gap. In trials with P alone, no chain of bonds joined the silica to the hafnia in 3 of 16 cells. The shift of such a cell is that of two separate faces with the oxide between them, and not of a bonded gate stack.", "check_against_measurements": "This method missed its check: for six elements, differences between mean shifts were 0.32 V off, where 0.25 was allowed and predicting no change gives 0.44. That supports a large change's direction, and not its size. The other quantities are unchecked. No measured shift was compared for P. No measured shift was compared for Sm.", "limits": "There is no silicon channel, gate metal or fixed charge, and the layer was put at the interface by hand. The potentials have no explicit long-range electrostatics. PET-MAD's energies favour large dipoles more than r²SCAN's do, so it probably exaggerates differences between layers. The slab's free faces can set its gap. The melt's height is fixed by an assumed volume for each oxide, which the added thickness mostly repeats.", "note": "This is one small glass. Its step scatters from glass to glass by 0.6 to 1.2 V, depending on the layer, so only the mean of many is a prediction. A state's shares are as our DFT code divides it among the atoms, and another division would give other shares.", "caution": "Some of these results are doubtful; see the notes after them.", "zero_of_the_shifts": "The blank only adds HfO₂ to HfO₂, which should shift nothing, yet its vacuum step lies 0.26 ± 0.05 V from that of the stack with no layer, for an unknown cause. So the zero of these shifts is unsure by about that much, and those from the blank were mostly more negative than the measured ones.", "threshold_shift_of_all_cells_V": {"mean": -0.531, "standard_error": 0.08, "cells": 126, "mean_from_the_stack_with_no_layer": -0.278}, "r2SCAN": {"vacuum_step_hafnia_less_silica_eV": -1.025, "slab_gap_eV": 4.302, "highest_filled_state_shares": {"O": 0.94, "Si": 0.04, "Hf": 0.0, "Sm": 0.01, "P": 0.0}, "lowest_empty_state_shares": {"O": 0.39, "Si": 0.0, "Hf": 0.6, "Sm": 0.0, "P": 0.0}, "threshold_shift_V": -0.619, "largest_force_left_eV_per_angstrom": 0.886, "dopants": {"P": {"effective_coordination_number": 3.95, "oxygen_bond_angstrom": 1.539, "share_of_its_oxygens_on_Si": 0.0, "share_of_its_oxygens_on_Hf": 0.5}, "Sm": {"effective_coordination_number": 6.14, "oxygen_bond_angstrom": 2.371, "share_of_its_oxygens_on_Si": 0.43, "share_of_its_oxygens_on_Hf": 0.53}}, "Si_O_Si_bridges": 42, "oxygens_on_one_Si": 11, "O_O_bonds": 0}, "structure_from_the_learned_potentials": {"cell_angstrom": [10.5, 10.5, 29.0], "elements": "O Si Si O O Si Si O O Si O O Si O O O O O Si O O O O O O O O O Si O O Si O O O Si Si O O O Si O O O Si O O Si O O Si Si Si O Si O O O O Si O O Si Si Si O Si Si O O O O O O Hf O Hf Hf O O O O Hf Hf O Hf O O O O O O Hf Hf O O Hf Hf O O Hf O O Hf Hf O O O O Hf Hf O O Hf O O Hf O O O O O Hf O O Hf O Hf O Hf O O O O Hf O O O Hf O O O O Hf O Sm Sm Sm O O O O Sm O P O O O O P O O Sm O O Sm", "tags": "0111010000010110100011110101010100000000111101111010001110010101110110011122112221212211122212112211221222211112112111221212121112222212112211211111111111111111111111", "positions_angstrom": [[0.079, 10.281, 7.392], [6.504, 0.785, 12.211], [7.459, 5.79, 9.9], [1.169, 3.67, 9.581], [1.404, 2.57, 7.189], [7.19, 3.029, 8.789], [5.028, 10.358, 6.757], [2.867, 2.865, 5.078], [10.083, 4.404, 7.412], [9.795, 4.608, 5.801], [2.537, 8.238, 8.161], [5.122, 1.778, 12.459], [1.362, 2.436, 5.567], [2.511, 2.668, 11.773], [3.988, 1.366, 10.115], [9.0, 10.304, 5.233], [1.212, 4.949, 11.997], [5.268, 10.115, 8.336], [1.043, 3.939, 7.988], [8.203, 4.44, 5.45], [8.192, 6.555, 8.654], [8.5, 5.75, 11.147], [8.641, 2.882, 9.504], [8.734, 9.052, 8.531], [4.459, 1.349, 6.453], [1.923, 7.76, 10.888], [0.972, 0.906, 5.177], [4.346, 8.566, 10.211], [0.024, 10.211, 5.755], [4.518, 2.014, 18.211], [4.045, 9.175, 6.224], [4.054, 2.47, 11.327], [6.815, 3.069, 7.233], [0.403, 8.743, 5.234], [2.076, 5.134, 7.594], [9.358, 0.05, 8.445], [3.682, 5.298, 7.815], [0.218, 3.483, 5.04], [10.279, 6.094, 5.351], [7.656, 1.917, 5.114], [4.6, 5.55, 10.87], [10.189, 4.408, 16.545], [6.757, 4.484, 9.296], [4.694, 3.935, 11.056], [0.621, 7.326, 5.974], [3.808, 5.704, 9.417], [4.074, 6.414, 12.11], [5.33, 0.589, 9.611], [6.027, 10.373, 10.902], [2.228, 7.192, 5.763], [9.148, 7.238, 11.539], [4.264, 2.882, 5.924], [7.805, 0.562, 5.978], [8.265, 0.832, 7.524], [9.118, 1.943, 10.75], [6.304, 1.843, 9.371], [6.062, 6.361, 10.609], [6.435, 10.212, 5.974], [4.238, 3.925, 7.182], [0.252, 5.976, 16.412], [4.31, 6.599, 7.062], [9.997, 7.577, 10.189], [3.308, 7.849, 6.772], [1.17, 3.567, 11.243], [2.931, 8.067, 9.761], [9.639, 0.622, 9.916], [7.058, 3.302, 5.662], [9.468, 7.614, 8.665], [9.963, 7.414, 12.921], [5.545, 3.432, 5.045], [0.199, 7.421, 7.558], [0.952, 0.321, 15.399], [9.962, 7.288, 20.186], [1.718, 3.91, 19.552], [4.283, 3.743, 22.434], [0.401, 3.746, 23.909], [5.846, 8.874, 19.722], [3.215, 3.558, 18.19], [5.698, 5.498, 21.951], [3.168, 5.493, 22.146], [2.843, 0.242, 23.957], [6.881, 3.731, 19.181], [6.946, 1.992, 23.535], [0.278, 5.333, 19.764], [8.42, 5.493, 22.146], [6.947, 8.992, 23.535], [3.412, 0.439, 15.261], [9.717, 0.357, 20.298], [8.211, 10.474, 15.777], [8.092, 7.242, 23.958], [5.652, 3.746, 23.906], [5.696, 1.996, 21.949], [0.591, 2.038, 19.779], [1.698, 8.991, 23.536], [4.088, 5.481, 18.35], [9.835, 3.672, 20.379], [1.697, 5.492, 23.537], [4.284, 7.243, 22.436], [7.404, 9.03, 18.289], [6.983, 6.914, 19.447], [1.697, 1.992, 23.534], [0.401, 0.246, 23.908], [6.374, 1.685, 15.146], [9.534, 3.743, 22.434], [9.533, 7.245, 22.435], [0.401, 7.248, 23.911], [0.446, 1.997, 21.951], [9.92, 9.189, 18.339], [9.741, 1.999, 18.196], [5.751, 5.889, 15.284], [5.574, 5.496, 19.802], [3.17, 8.992, 22.146], [4.608, 8.745, 18.187], [8.269, 3.867, 17.551], [8.093, 0.242, 23.957], [4.516, 3.684, 20.306], [3.166, 7.334, 17.586], [2.8, 3.373, 16.252], [2.842, 7.24, 23.959], [3.169, 1.995, 22.145], [4.641, 7.238, 20.384], [8.419, 8.994, 22.146], [0.671, 9.143, 19.918], [2.843, 3.742, 23.96], [1.834, 1.883, 18.091], [9.533, 0.244, 22.433], [4.584, 0.164, 20.228], [5.804, 2.038, 19.783], [7.02, 5.019, 16.61], [4.282, 0.244, 22.434], [5.651, 0.247, 23.907], [0.448, 5.498, 21.952], [8.419, 1.994, 22.145], [5.65, 7.246, 23.91], [8.724, 7.455, 18.397], [0.448, 8.996, 21.95], [9.444, 7.023, 16.541], [6.606, 7.312, 14.129], [6.948, 5.492, 23.536], [5.698, 8.996, 21.952], [2.225, 8.315, 19.171], [7.06, 0.435, 19.912], [8.093, 3.742, 23.959], [8.531, 0.235, 18.599], [6.665, 10.111, 13.282], [8.243, 8.674, 14.098], [3.237, 0.054, 18.441], [0.616, 2.324, 16.318], [5.043, 4.382, 14.38], [7.882, 1.58, 11.79], [4.218, 6.84, 15.998], [1.739, 0.337, 20.04], [4.369, 2.441, 14.894], [2.378, 9.134, 16.642], [2.226, 9.932, 15.273], [10.343, 2.616, 11.542], [2.203, 8.961, 14.105], [7.885, 8.238, 11.815], [7.271, 1.595, 17.479], [7.622, 1.38, 15.939], [9.102, 5.391, 18.644], [1.138, 6.251, 15.122], [5.679, 8.198, 11.987], [8.699, 2.488, 15.753], [1.21, 6.164, 17.824], [1.69, 6.851, 13.032]]}, "structure_after_r2SCAN": {"cell_angstrom": [10.5, 10.5, 29.0], "elements": "O Si Si O O Si Si O O Si O O Si O O O O O Si O O O O O O O O O Si O O Si O O O Si Si O O O Si O O O Si O O Si O O Si Si Si O Si O O O O Si O O Si Si Si O Si Si O O O O O O Hf O Hf Hf O O O O Hf Hf O Hf O O O O O O Hf Hf O O Hf Hf O O Hf O O Hf Hf O O O O Hf Hf O O Hf O O Hf O O O O O Hf O O Hf O Hf O Hf O O O O Hf O O O Hf O O O O Hf O Sm Sm Sm O O O O Sm O P O O O O P O O Sm O O Sm", "tags": "0111010000010110100011110101010100000000111101111010001110010101110110011122112221212211122212112211221222211112112111221212121112222212112211211111111111111111111111", "positions_angstrom": [[0.079, 10.281, 7.392], [6.5, 0.799, 12.207], [7.5, 5.772, 9.839], [1.156, 3.638, 9.573], [1.404, 2.57, 7.189], [7.212, 3.022, 8.78], [5.028, 10.358, 6.757], [2.867, 2.865, 5.078], [10.083, 4.404, 7.412], [9.795, 4.608, 5.801], [2.537, 8.238, 8.161], [5.053, 1.716, 12.303], [1.362, 2.436, 5.567], [2.526, 2.612, 11.73], [3.953, 1.36, 9.97], [9.0, 10.304, 5.233], [1.229, 4.847, 12.025], [5.268, 10.115, 8.336], [1.043, 3.939, 7.988], [8.203, 4.44, 5.45], [8.205, 6.556, 8.598], [8.538, 5.662, 11.076], [8.662, 2.883, 9.5], [8.752, 9.047, 8.554], [4.459, 1.349, 6.453], [1.907, 7.656, 10.789], [0.972, 0.906, 5.177], [4.298, 8.67, 10.195], [0.024, 10.211, 5.755], [4.146, 2.104, 17.279], [4.045, 9.175, 6.224], [4.045, 2.439, 11.19], [6.815, 3.069, 7.233], [0.403, 8.743, 5.234], [2.076, 5.134, 7.594], [9.358, 0.05, 8.445], [3.682, 5.298, 7.815], [0.218, 3.483, 5.04], [10.279, 6.094, 5.351], [7.656, 1.917, 5.114], [4.675, 5.51, 10.793], [9.853, 4.425, 15.836], [6.775, 4.479, 9.248], [4.71, 3.893, 10.95], [0.621, 7.326, 5.974], [3.837, 5.681, 9.391], [4.162, 6.363, 12.039], [5.338, 0.6, 9.581], [6.071, 10.409, 10.852], [2.228, 7.192, 5.763], [9.249, 7.116, 11.492], [4.264, 2.882, 5.924], [7.805, 0.562, 5.978], [8.265, 0.832, 7.524], [9.107, 1.937, 10.754], [6.305, 1.858, 9.354], [6.106, 6.354, 10.515], [6.435, 10.212, 5.974], [4.238, 3.925, 7.182], [-0.067, 5.943, 15.955], [4.31, 6.599, 7.062], [10.06, 7.47, 10.132], [3.308, 7.849, 6.772], [1.176, 3.505, 11.221], [2.926, 8.1, 9.736], [9.622, 0.617, 9.92], [7.058, 3.302, 5.662], [9.48, 7.606, 8.651], [10.067, 7.234, 12.865], [5.545, 3.432, 5.045], [0.199, 7.421, 7.558], [0.134, -0.029, 14.53], [9.544, 7.257, 19.476], [1.314, 3.817, 18.993], [3.882, 3.683, 21.658], [0.0, 3.685, 23.132], [5.374, 8.808, 18.914], [2.754, 3.602, 17.564], [5.298, 5.438, 21.175], [2.768, 5.432, 21.37], [2.442, 0.181, 23.18], [6.506, 3.735, 18.613], [6.546, 1.932, 22.758], [-0.117, 5.254, 19.122], [8.02, 5.433, 21.37], [6.547, 8.931, 22.758], [2.418, 0.773, 14.854], [9.329, 0.276, 19.537], [7.978, 10.635, 15.567], [7.692, 7.181, 23.182], [5.251, 3.686, 23.13], [5.295, 1.935, 21.172], [0.176, 1.974, 19.027], [1.297, 8.93, 22.76], [3.721, 5.492, 17.486], [9.363, 3.581, 19.586], [1.297, 5.431, 22.76], [3.884, 7.183, 21.659], [6.978, 8.964, 17.551], [6.58, 6.898, 18.806], [1.297, 1.932, 22.758], [0.001, 0.185, 23.131], [6.045, 1.524, 14.589], [9.134, 3.682, 21.658], [9.133, 7.184, 21.658], [0.0, 7.187, 23.134], [0.046, 1.936, 21.174], [9.5, 9.117, 17.592], [9.353, 1.938, 17.447], [5.44, 5.96, 14.825], [5.18, 5.465, 19.013], [2.769, 8.932, 21.37], [4.2, 8.633, 17.347], [7.888, 3.866, 17.004], [7.692, 0.181, 23.181], [4.068, 3.642, 19.48], [2.603, 7.229, 16.68], [2.295, 3.599, 15.626], [2.442, 7.179, 23.182], [2.768, 1.934, 21.369], [4.201, 7.173, 19.607], [8.019, 8.933, 21.37], [0.287, 9.079, 19.138], [2.443, 3.682, 23.184], [1.429, 1.926, 17.353], [9.132, 0.183, 21.657], [4.189, 0.139, 19.398], [5.416, 1.994, 18.961], [6.614, 5.154, 16.257], [3.882, 0.183, 21.657], [5.25, 0.187, 23.131], [0.048, 5.437, 21.176], [8.019, 1.934, 21.368], [5.25, 7.186, 23.133], [8.292, 7.406, 17.758], [0.047, 8.936, 21.174], [9.167, 7.025, 15.886], [6.572, 7.28, 13.921], [6.547, 5.431, 22.76], [5.297, 8.936, 21.175], [1.82, 8.294, 18.304], [6.657, 0.414, 19.141], [7.693, 3.681, 23.182], [8.139, 0.179, 17.848], [6.767, 10.044, 13.155], [8.466, 8.578, 14.057], [2.816, 0.01, 17.561], [0.263, 2.287, 15.472], [4.925, 4.342, 13.968], [7.864, 1.631, 11.789], [3.792, 6.973, 15.076], [1.334, 0.282, 19.239], [3.99, 2.508, 14.576], [1.83, 9.123, 15.865], [1.584, 9.949, 14.56], [10.357, 2.559, 11.568], [2.036, 9.182, 13.335], [8.042, 8.177, 11.728], [6.825, 1.795, 16.932], [7.264, 1.479, 15.447], [8.728, 5.399, 17.965], [1.203, 6.49, 15.102], [5.785, 8.242, 11.917], [8.234, 2.626, 15.131], [0.783, 6.017, 17.417], [1.94, 6.802, 12.923]]}, "notes_on_the_results": {"known_limit": "Where our DFT code holds a lanthanide's 4f shell in the core, it uses pslibrary's PAW files with an added f projector. That projector was set by agreement with VASP, so a repeat in VASP isn't wholly independent. "}, "run_times": ["melt and quench of 2 cells with the learned potential PET-MAD, 64 runs (166 atoms): 2,978 to 6,451 s each on 4 vCPUs (AMD EPYC, Intel Xeon).", "r²SCAN relaxation in our DFT code, 128 runs (166 atoms): 169 to 1,270 s each on 16 vCPUs (AMD EPYC, Intel Xeon).", "HSE06 single point in our DFT code, 3 runs (166 atoms): 434 to 578 s each on 16 vCPUs (AMD EPYC)."]}